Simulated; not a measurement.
{"formula": "BaPtAuSb2", "space_group": "P2_1/m", "property": "orbital make-up of the electronic states", "method": {"name": "r²SCAN+rVV10, with Löwdin's projections of the states", "program": "our DFT code", "known_error": "In our tests on 61 crystals, our DFT code and VASP agreed within 0.05 eV on a centre and 1 point on a share nine times in ten, but another choice of orbitals often changes a share by 10 to 60% of itself, and typically moves a centre by 0.1 eV, or by 0.3 for an early metal's d and 0.7 for a metal's p."}, "notes": ["Our DFT code projects the states on free atoms' orbitals, made orthogonal by Löwdin's method, and our own script averages over energy, so counts and shares are approximate.", "A shell's centre is the mean energy of the middle 80% of its filled states, over all its element's atoms, and its marks are the means around their 10% and 90% points. Its count includes its share of the bonds, so a formally empty shell has one too.", "Energies are from the Fermi level, and states are counted down to −12 eV, or −17 for Ba 5p, Sb 5s and Sb 5p. A shell may have gaps between its marks, so its centre is a mean and needn't be a level. Weight in a distant band can pull a mark far out, and the centre too.", "Densities of states are of both spins, and are converged to about 5%, except beside narrow peaks and in dips. Those at the Fermi level are averaged over about 0.1 eV, so beside a steep edge they take in its tail.", "The rest of the states lies in shells that aren't named, such as most elements' outer s, or in no orbital, as between the atoms. Most metals' empty p shells aren't projected on, so their neighbours' counts and shares take in part of that weight.", "The empty d shell of Ba is projected on for the shares, and not for the counts.", "The d shell of Ba is wide enough to take in part of the neighbours' states, so its weight at the Fermi level can be too high."], "values": {"filled_shells": {"Ba 5p": {"electrons_per_atom": 6.0, "centre_eV": -13.67, "lower_mark_eV": -13.8, "upper_mark_eV": -12.9}, "Pt 5d": {"electrons_per_atom": 9.2, "centre_eV": -3.25, "lower_mark_eV": -5.0, "upper_mark_eV": -1.5}, "Au 5d": {"electrons_per_atom": 9.7, "centre_eV": -5.08, "lower_mark_eV": -6.0, "upper_mark_eV": -3.5}, "Sb 5s": {"electrons_per_atom": 1.8, "centre_eV": -9.64, "lower_mark_eV": -11.4, "upper_mark_eV": -3.1}, "Sb 5p": {"electrons_per_atom": 3.7, "centre_eV": -3.53, "lower_mark_eV": -6.6, "upper_mark_eV": -0.6}}, "states_at_the_fermi_level_per_eV_per_atom": 0.48, "mean_states_per_eV_per_atom_in_ranges_from_the_fermi_level": {"−1.5 to 0 eV": 0.45, "−0.3 to 0 eV": 0.53, "0 to 0.3 eV": 0.42, "0 to 1.5 eV": 0.31}, "shares_at_the_fermi_level_percent": {"Sb 5p": 42, "Pt 5d": 20, "Ba 5d": 17, "Sb 5s": 5, "Au 5d": 4, "the rest": 12}, "states_at_the_fermi_level_per_eV_per_atom_of_its_element": {"Ba 5d": 0.41, "Pt 5d": 0.47, "Au 5d": 0.1, "Sb 5s": 0.059, "Sb 5p": 0.51}}, "structure": {"cell": {"a": 4.923, "b": 4.766, "c": 10.767, "beta": 91.54}, "sites": [["Ba", "2e", 0.2417, 0.25, 0.2419], ["Pt", "2e", 0.8165, 0.25, 0.0021], ["Au", "2e", 0.2536, 0.25, 0.6384], ["Sb", "2e", 0.303, 0.25, 0.893], ["Sb", "2e", 0.7495, 0.25, 0.5006]], "relaxed_in": "r²SCAN+rVV10", "starting_structure": "a calculated one from the Open Quantum Materials Database"}, "ground_state": {"method": "r²SCAN+rVV10", "program": "our DFT code", "energy_above_hull_meV_per_atom": 95, "magnetic_order": "none"}, "notes_on_the_results": {"notes": ["Within 1.5 eV of the Fermi level the density of states, per eV and atom and averaged over about 0.1 eV, is highest (0.55) at −0.20 eV. Within 1.5 eV of the Fermi level it is lowest (0.21) at the upper end of that range.", "These states are calculated without spin–orbit coupling, which would split Au 5d, Ba 5p, Pt 5d and Sb 5p."]}, "run_times": {"this_property": ["Our DFT code, r²SCAN+rVV10 single point with density of states, 2 runs (10 atoms, 224 k-points, 1,176-point k-mesh for the density of states): 75 s to 1.7 min each on 16 vCPUs (Intel Xeon).", "Of these, the runs added for the analysis of the shells (methods run: r²SCAN+rVV10) used 27 vCPU-minutes.", "Of these, the runs added for the analysis of the Fermi level (methods run: r²SCAN+rVV10) used 20 vCPU-minutes.", "A calculation may also rest on runs that weren't added for it."]}}